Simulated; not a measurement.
{"formula": "CaPtO3", "space_group": "Cmcm", "property": "the elastic constants, and the bulk, shear and Young's moduli", "method": {"name": "small strains, starting from the crystal as relaxed in LDA", "program": "our DFT code", "run_in": "LDA", "as_run": ["Our DFT code strained the relaxed crystal, in LDA."], "in_general": "The cell is strained slightly along each independent direction, its atoms are relaxed, and the elastic constants are read from the stresses, in the ground state's own method and magnetic order. The moduli are Hill's means for a dense polycrystal at 0 K. They say how a perfect crystal gives at first, and nothing of when it yields or breaks. Our DFT code, VASP or ABINIT gives the forces and stresses, and our own scripts fit the constants to them. Outside our DFT code they also relax the atoms, and they correct VASP's stress for its cutoff."}, "notes": ["Our DFT code strained the relaxed crystal, in LDA."], "structure": {"cell": {"a": 3.11, "b": 9.697, "c": 7.241}, "sites": [["Ca", "4c", 0, 0.248, 0.25], ["Pt", "4a", 0, 0, 0], ["O", "4c", 0, 0.9153, 0.25], ["O", "8f", 0, 0.3711, 0.5467]], "relaxed_in": "LDA", "starting_structure": "a measured one from the Crystallography Open Database"}, "values": {"bulk_modulus_in_GPa": 183, "shear_modulus_in_GPa": 81, "Young's_modulus_in_GPa": 213}, "notes_on_the_results": {"notes": ["Elastic constants in GPa (atoms relaxed under strains of about 1%, x along a and y in the plane of a and b): C₁₁ = 393, C₁₂ = 113, C₁₃ = 82.4, C₂₂ = 241, C₂₃ = 145, C₃₃ = 352, C₄₄ = 73.8, C₅₅ = 49.6, C₆₆ = 96.8.", "A polycrystal, by Hill's mean: bulk modulus 183 GPa, shear modulus 81.3 GPa, Young's modulus 213 GPa, Poisson's ratio 0.31."]}, "run_times": {"this_calculation": ["Our DFT code, LDA relaxation in a fixed cell for the elastic constants, 7 runs (10 atoms, 160 k-points): from 5 s (1 step) to 13 s (4 steps) on 4 vCPUs (AMD EPYC), summing to 72 s."]}}